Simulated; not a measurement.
{"formula": "VSe2", "space_group": "P-3m1", "property": "relaxed structure and ground state", "method": {"name": "r²SCANh", "program": "dft", "in_general": "The crystal is relaxed with density functional theory in a plane-wave PAW code, using r²SCANh, a hybrid of r²SCAN with a tenth of exact exchange, with spin. DFT starts from a learned potential's guess (PET-MAD or PET-OMat) where that lies near the starting structure, and from the starting structure too where the guess goes far. A few collinear magnetic orders are tried wherever a moment survives, and the relaxation keeps the starting symmetry unless such an order lowers it. All this is at 0 K, for perfectly ordered crystals, without zero-point energy, spin–orbit coupling, a Hubbard U or long-range dispersion forces. Here r²SCAN relaxes each crystal first and searches its magnetic orders. r²SCANh then relaxes it again on a coarser k-mesh, and its energy is corrected to the usual mesh by the change that r²SCAN shows between the two. That leaves an error of about 2 meV per atom in an insulator, and up to 20 in a metal. Where both functionals give a crystal no moments and a gap of over 0.15 eV, and r²SCAN shows that the coarser mesh displaces its structure, that is corrected in the same way."}, "notes": ["r²SCANh began from r²SCAN's result, and ran on a coarser k-mesh. Its energy is corrected to the usual mesh by the change that r²SCAN shows between the two, which in a metal leaves it uncertain by 5 to 20 meV per atom."], "values": {"volume_Å3_per_atom": 22.0, "density_g_per_cm3": 5.25, "band_gap_eV": 0.0, "magnetic_order": "antiferromagnetic", "net_spin_moment_μB_per_formula_unit": 0.0, "largest_atomic_spin_moment_μB": 1.33}, "structure": {"cell": {"a": 3.443, "c": 6.43}, "sites": [["V", "1a", 0, 0, 0], ["Se", "2d", "1/3", "2/3", 0.2373]], "relaxed_in": "r²SCANh", "starting_structure": "a calculated one from the Materials Project", "before_relaxation": {"space_group": "P-3m1", "cell": {"a": 3.426, "c": 6.35}, "sites": [["V", "1a", 0, 0, 0], ["Se", "2d", "1/3", "2/3", 0.2413]]}}, "notes_on_the_results": {"notes": ["Relaxed VSe₂: space group P-3m1, 3 atoms in the primitive cell, 22.00 Å³ per atom, 5.25 g/cm³", "Neighbours: V has 6 Se at 2.51 Å [VSe₆ octahedron, angles 87 to 93°]. Se has 3 V at 2.51 Å. The shortest V–V distance is 3.44 Å.", "The strongest bonds, judged by their lengths, form layers, and the shortest contact between those is Se–Se at 3.92 Å.", "DFT ends in this structure both from the starting structure and from a learned potential's guess. Those two relaxations were in r²SCAN, from whose result r²SCANh went on.", "Formation energy: −0.909 eV per atom, from bcc V (space group Im-3m) and trigonal Se (space group P3_121).", "Magnetism: antiferromagnetic, with no net moment. Spins are parallel out to 5.96 Å, and opposed in all of the V–V pairs at 6.43 Å and in none at 6.89 Å. The spins form alternating (001) layers, 6.4 Å apart. The moments within atomic spheres, whose radii are about 0.4 of each atom's shortest bond and so grow with it, are V ±1.33, Se ±0.16 μB. r²SCAN searched the magnetic orders from nine collinear starts, and its best with opposed spins was then relaxed in r²SCANh, as were parallel spins. In r²SCANh it lies 63 meV per V below them, give or take 60 on these k-meshes. In r²SCAN itself, the best order with opposed spins lies 2.0 meV per V above parallel spins.", "The d or f electrons can settle in several states. Started from orbitals that a U had ordered, they end 17 meV per atom lower than from the usual start, before r²SCANh moves any atom, and that state is given. The U itself isn't in the result. In a metal so small a difference may come from the coarse k-mesh, so the other state may be the lower.", "This state strains the crystal by up to 2.0%, which is averaged out in the structure above. Before that averaging, V has 6 Se (4 at 2.49 and 2 at 2.53 Å).", "r²SCAN had relaxed the crystal to 21.59 Å³ per atom.", "Band gap (r²SCANh): none, so it is a metal."]}, "run_times": {"this_calculation": ["r²SCAN single point, 10 runs: from 3 s (3 atoms, 196 k-points, spin-polarised) to 15 s (3 atoms, 3,993 k-points, spin-polarised) on 4 vCPUs, summing to 80 s.", "r²SCAN single point, 5 runs (spin-polarised): from 5 s (12 atoms, 144 k-points, light settings) to 11 s (6 atoms, 640 k-points) on 16 vCPUs (AMD EPYC), summing to 36 s.", "r²SCAN relaxation, 3 runs (3 atoms, spin-polarised): from 5 s (243 k-points, 3 steps) to 14 s (576 k-points, 9 steps) on 4 vCPUs (AMD EPYC), summing to 29 s.", "r²SCAN relaxation, 7 runs (spin-polarised): from 15 s (3 atoms, 3,993 k-points, 6 steps) to 1.7 min (12 atoms, 192 k-points, 7 steps) on 16 vCPUs, summing to 5.3 min.", "r²SCAN+U single point, 18 runs (spin-polarised): from 4 s (3 atoms, 196 k-points) to 18 s (3 atoms, 4,400 k-points) on 4 vCPUs (AMD EPYC), summing to 2.2 min.", "r²SCAN+U single point, 4 runs (spin-polarised): from 13 s (12 atoms, 144 k-points, light settings) to 96 s (6 atoms, 2,200 k-points) on 16 vCPUs, summing to 2.6 min.", "r²SCAN+U search for the lowest filling of the orbitals, 2 runs (spin-polarised, light settings): 5 s (6 atoms, 30 k-points) and 8 s (3 atoms, 75 k-points) on 4 vCPUs (AMD EPYC).", "r²SCAN+U single point (3 atoms, 576 k-points, light settings): 3 s on 4 vCPUs (AMD EPYC).", "r²SCANh single point, 4 runs (spin-polarised): from 1.9 min (3 atoms, 450 k-points) to 26 min (6 atoms, 225 k-points) on 16 vCPUs, summing to 36 min.", "PBEsol+U single point, 6 runs (spin-polarised): from 2 s (3 atoms, 75 k-points) to 7 s (6 atoms, 36 k-points) on 4 vCPUs (AMD EPYC), summing to 28 s.", "PBEsol+U search for the lowest filling of the orbitals, 2 runs (spin-polarised, light settings): 9 s (3 atoms, 75 k-points) and 43 s (6 atoms, 36 k-points) on 4 vCPUs (AMD EPYC).", "PBEsol+U single point, 6 runs (spin-polarised): from 5 s (3 atoms, 75 k-points) to 8 s (6 atoms, 36 k-points) on 4 vCPUs (AMD EPYC), summing to 37 s.", "r²SCANh relaxation, 2 runs (spin-polarised): 5.7 min (3 atoms, 450 k-points, 5 steps) and 77 min (6 atoms, 225 k-points, 8 steps) on 16 vCPUs.", "Together these used 34 vCPU-hours."]}}